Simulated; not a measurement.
{"formula": "Sr2SnO4", "space_group": "I4/mmm", "property": "Seebeck coefficient against doping and temperature", "of": {"carriers": "electrons"}, "method": {"name": "Boltzmann equation at a constant relaxation time, on r²SCAN's bands with spin–orbit coupling", "program": "The DFT code and BoltzTraP2 26.3.1"}, "notes": ["BoltzTraP2 interpolated the bands from 117 k-points that symmetry leaves distinct, and misses further points near the edges by about 1 meV.", "Each mass is that of one parabolic band with as many electrons and the same conductivity or Seebeck coefficient.", "The values without an axis are for grains of all orientations side by side.", "While one sign of carrier conducts, the coefficient depends on how the relaxation time changes with energy, and not on its length. The second set of values has scattering in proportion to the density of states, which in doped crystals missed measurements by more, nearly always falling short, and sometimes had the wrong sign.", "The highest power factor is sought among the dopings of 10¹⁷ to 10²¹ per cm³ that give the coefficient the carriers' own sign, and leave the Fermi level within 0.5 eV of the gap.", "Doping only moves the Fermi level in the static crystal's bands, which is crude at 10²¹ per cm³. Phonon drag and polarons are left out, and whether the crystal can be so doped or so heated isn't calculated.", "The remaining notes are on the crystal's structure and ground state.", "The gap in r²SCAN is typically 20 to 30% too narrow, by our tests."], "caution": "Some of these results are doubtful; see the notes after them.", "values": {"net_doping_per_cm3": [1e+18, 1e+19, 1e+20, 1e+21], "seebeck_coefficient_microvolt_per_K": {"300 K": [-365, -179, -52, null], "600 K": [-456, -262, -99, null], "900 K": [-510, -314, -138, null]}, "seebeck_coefficient_with_scattering_by_density_of_states_microvolt_per_K": {"300 K": [-316, -138, -31, null], "600 K": [-406, -214, -64, null], "900 K": [-458, -263, -93, null]}, "seebeck_coefficient_by_axis_microvolt_per_K": {"a": {"300 K": [-366, -180, -53, null], "600 K": [-458, -264, -101, null], "900 K": [-513, -317, -141, null]}, "c": {"300 K": [-364, -177, -50, null], "600 K": [-452, -258, -94, null], "900 K": [-503, -307, -129, null]}}, "conductivity_over_relaxation_time_1e18_per_ohm_m_s": {"300 K": [0.075, 0.74, 6.9, null], "600 K": [0.072, 0.72, 6.8, null], "900 K": [0.07, 0.69, 6.6, null]}, "conductivity_over_relaxation_time_by_axis_1e18_per_ohm_m_s": {"a": {"300 K": [0.079, 0.78, 7.4, null], "600 K": [0.077, 0.77, 7.4, null], "900 K": [0.075, 0.75, 7.2, null]}, "c": {"300 K": [0.067, 0.66, 5.8, null], "600 K": [0.063, 0.62, 5.7, null], "900 K": [0.059, 0.59, 5.4, null]}}, "fermi_level_above_the_conduction_band_bottom_eV": {"300 K": [-0.04, 0.03, 0.2, null], "600 K": [-0.14, -0.02, 0.19, null], "900 K": [-0.27, -0.08, 0.17, null]}, "conductivity_mass_in_electron_masses": {"300 K": [0.38, 0.38, 0.41, null], "600 K": [0.39, 0.39, 0.42, null], "900 K": [0.4, 0.41, 0.43, null]}, "seebeck_mass_in_electron_masses": {"300 K": [0.37, 0.37, 0.38, null], "600 K": [0.37, 0.37, 0.38, null], "900 K": [0.38, 0.38, 0.39, null]}, "highest_power_factor_over_relaxation_time_1e10_W_per_m_K2_s": {"300 K": 2.5, "600 K": 7.0, "900 K": 13}, "doping_at_that_power_factor_per_cm3": {"300 K": 2e+19, "600 K": 6e+19, "900 K": 1e+20}, "seebeck_coefficient_at_that_power_factor_microvolt_per_K": {"300 K": -131, "600 K": -131, "900 K": -135}, "gap_of_these_bands_eV": 3.59}, "structure": {"cell": {"a": 4.057, "c": 12.622}, "sites": [["Sr", "4e", 0, 0, 0.3537], ["Sn", "2a", 0, 0, 0], ["O", "4c", 0, 0.5, 0], ["O", "4e", 0, 0, 0.1633]], "relaxed_in": "r²SCAN", "starting_structure": "a calculated one from the Materials Project"}, "ground_state": {"method": "r²SCAN", "program": "dft", "energy_above_hull_meV_per_atom": 6, "magnetic_order": "none"}, "notes_on_the_results": {"notes": ["The bands have a gap of 3.59 eV, against a gap of 3.58 eV without spin–orbit coupling.", "Within 0.3 eV of their bottom, the conduction bands have minima at Γ (one valley).", "A null Seebeck coefficient at one doping is where the Fermi level would lie over 0.5 eV beyond the gap, which wasn't calculated.", "The remaining notes are on the crystal's structure and ground state.", "The crystal lies 6 meV per atom above another structure of this formula, one from the Materials Project in space group P4_2/ncm."], "on_the_method": {"known_error": "In our only tests with gaps over 1 eV in r²SCAN, on three oxides and TiCoSb, whose gaps reach 2.2 eV, it fell short of all 14 measured coefficients, typically by a third."}}, "run_times": {"this_property": ["r²SCAN+SOC single point with band energies, 2 runs (7 atoms, 100 k-points): 8 s (bands at 48 k-points) and 9 s (bands at 90 k-points) on 16 vCPUs (AMD EPYC).", "r²SCAN+SOC single point with band energies (7 atoms, 100 k-points, bands at 19 k-points): 10 s on 4 vCPUs (AMD EPYC).", "BoltzTraP2, band interpolation and Boltzmann transport (7 atoms, 8 bands, 117 irreducible k-points): 5 s on 4 vCPUs (Intel Xeon).", "BoltzTraP2, band interpolation and search for valleys (7 atoms, 8 bands, 117 irreducible k-points): 2 s on 4 vCPUs (Intel Xeon).", "Together these used 5.7 vCPU-minutes."]}}